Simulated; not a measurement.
{"formula": "Ce3PdPt2Sn3", "space_group": "P-62m", "property": "magnetic ground state among collinear orders", "method": {"name": "r²SCAN", "program": "dft", "known_error": "On compounds of Ce, Yb and the actinides in our tests, it told rightly whether a magnet has a net moment or is an antiferromagnet in 29 of 41, and gave moments to 30 of 43 that have no magnetic order. Its competing phases and elements may have used any of our builds. Put on one zero, their energies agreed within 0.13 meV per atom in nine of ten, but about one magnetic run in fifty ended in another state."}, "notes": ["The moments are spins alone, and a site's is that within a sphere whose radius is about 0.4 of its atom's shortest bond.", "The values with spin–orbit coupling rest on a further run, with no atom moved and the spins started along c. All the others leave it out. A small change in Ce's spin doesn't show that the coupling matters little.", "The polarisation is averaged over about 0.1 eV.", "r²SCAN leaves the 4f electron of trivalent Ce at the Fermi level, which can make an insulator a metal. A partly filled 4f shell has several states in r²SCAN, and a calculation can end in one that is up to 0.1 eV per atom above the lowest.", "r²SCAN can give a metal moments that are too large, or that the real one lacks, and can choose the wrong order.", "The moment on Ce is the spin alone, without the orbital moment, which opposes the spin and is usually larger."], "caution": "Some of these results are doubtful; see the notes after them.", "values": {"magnetic_order": "ferromagnetic", "kind_of_order_is_decided_in_this_method": false, "net_moment_μB_per_formula_unit": 3.18, "magnetisation_T": 0.18, "site_moments_μB": {"Ce": 0.98}, "spin_polarisation_at_fermi_level_percent": 41, "with_spin_orbit": {"sizes_of_spin_moments_μB": {"Ce": 0.94}, "net_spin_moment_μB_per_formula_unit": 3.21}, "without_it_on_the_same_k_points": {"sizes_of_spin_moments_μB": {"Ce": 0.99}, "net_spin_moment_μB_per_formula_unit": 3.28}, "list_of_orders": [{"order": "parallel spins", "energy_meV_per_magnetic_atom": 0}, {"order": "spins opposed in none of the Ce–Ce pairs at 3.97 Å, all at 4.17 Å and none at 5.49 Å", "energy_meV_per_magnetic_atom": 0.9}, {"order": "spins opposed in 1/3 of the Ce–Ce pairs at 3.97 Å, all at 4.17 Å and 2/3 at 5.49 Å", "energy_meV_per_magnetic_atom": 1.9}, {"order": "spins opposed in 2/3 of the Ce–Ce pairs at 3.97 Å, all at 4.17 Å and none at 5.49 Å", "energy_meV_per_magnetic_atom": 3.1}]}, "structure": {"cell": {"a": 7.615, "c": 4.17}, "sites": [["Ce", "3f", 0.4161, 0, 0], ["Pd", "1a", 0, 0, 0], ["Pt", "2d", "1/3", "2/3", 0.5], ["Sn", "3g", 0.751, 0, 0.5]], "relaxed_in": "r²SCAN", "starting_structure": "a calculated one from the Open Quantum Materials Database"}, "ground_state": {"method": "r²SCAN", "program": "dft", "energy_above_hull_meV_per_atom": 0}, "notes_on_the_results": {"notes": ["By their coarse meshes of k-points, the list's energies can be several meV off.", "The magnetic order is undecided, since the lowest states are too close to rank with confidence. One of them has opposed spins and no net moment, and the values are for another.", "This is the lowest state found from nine collinear starts. The list's distances and energies, per Ce, are from rougher runs with fewer k-points, on the structure relaxed from parallel spins. With the full k-points, and relaxed only where that promised a gain, the best other state lies 1.5 meV per Ce higher. The list leaves out further states, from +3.6 up."]}}